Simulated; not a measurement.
{"formula": "La2CoScO6", "space_group": "Fm-3m", "property": "lattice thermal conductivity", "of": {"temperature_K": 300}, "method": {"name": "harmonic phonons by finite displacements in r²SCAN+U", "program": "Our DFT code for the forces and phonopy 4.13 for the interpolation, with our own scripts for the force constants and sums", "known_error": "In our tests of r²SCAN, 11 of 136 crystals with a measured structure had an imaginary mode, and in 7 crystals whose lowest mode was at 20i to 73i cm⁻¹, VASP's lay within 9 cm⁻¹ of it."}, "notes": ["The remaining notes are on the crystal's structure and ground state.", "In a compound of low-spin Fe, Co or Ni without moments, the gap in r²SCAN+U can be too wide as well as too narrow."], "caution": "Some of these results are doubtful; see the notes after them.", "structure": {"cell": {"a": 7.802}, "sites": [["La", "8c", 0.25, 0.25, 0.25], ["Co", "4a", 0, 0, 0], ["Sc", "4b", 0.5, 0.5, 0.5], ["O", "24e", 0.2408, 0, 0]], "relaxed_in": "r²SCAN+U (U = 2.3 eV on Co)", "starting_structure": "a calculated one from the Alexandria database"}, "values": {"conductivity_W_per_m_K": null}, "ground_state": {"method": "r²SCAN+U", "program": "our DFT code", "energy_above_hull_meV_per_atom": 44, "magnetic_order": "none"}, "notes_on_the_results": {"notes": ["No conductivity was calculated, since the Boltzmann equation needs every phonon to be real.", "There are imaginary modes at 6 of the 6 wavevectors that were calculated. The lowest calculated mode is 198i cm⁻¹ at Γ. It has 100% of its kinetic energy on O. O moves furthest. So the crystal would distort at 0 K, unless zero-point motion prevents it. Heat can make such a structure stable, which harmonic phonons can't show.", "The remaining notes are on the crystal's structure and ground state.", "The crystal lies 44 meV per atom above another structure of this formula, one from our own calculations in space group P2_1/c."]}, "run_times": {"this_property": ["Our DFT code, r²SCAN+U single point, 13 runs: from 8 s (10 atoms, 128 k-points) to 85 s (20 atoms, 64 k-points) on 4 vCPUs (Intel Xeon), summing to 11 min.", "Our DFT code, r²SCAN+U single point, 12 runs (40 atoms, 32 k-points): 14 to 65 s each on 16 vCPUs, summing to 7.8 min.", "Our DFT code, r²SCAN+U DFPT permittivity and Born charges with their ground state (10 atoms, 4×4×4 k-mesh, further k-points of its own for the field's response): 29 s on 4 vCPUs (Intel Xeon).", "phonopy, phonon spectrum and thermal properties from given force constants (10 atoms): 2 s on 4 vCPUs (AMD EPYC).", "phonopy, phonon density of states from given force constants (10 atoms): 2 s on 4 vCPUs (AMD EPYC).", "Together these used 2.9 vCPU-hours."]}}